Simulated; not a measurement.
{"formula": "Mg2SiSe4", "space_group": "I-42m", "property": "Pockels effect", "method": {"name": "r²SCAN perturbation theory for χ⁽²⁾, the Raman tensors and the Born charges, and r²SCAN+rVV10 finite displacements for the vibrations at Γ, in a clamped cell at 0 K and at low optical frequency", "program": "The DFT code, with our own scripts for combining those by Veithen, Gonze and Ghosez's formula", "known_error": "In our tests on ten bulk crystals with gaps over 1.5 eV in r²SCAN, a main entry was typically 16% from the measured one and 0.6 to 1.3 times it, but three or four times off against films of AlN and GaN, and other entries were rougher."}, "notes": ["r is in Voigt's notation, with x, y and z along a, b and c. Symmetry gives the entries that aren't listed, and all change sign in the inverted crystal.", "Each largest value is over all polarisations of the light and directions of the field. The field's sense, which isn't given, is the one that makes r positive, and its parts' signs follow that.", "A field E changes the refractive index n by −n³rE/2.", "The remaining notes are on the crystal's structure and ground state.", "The gap in r²SCAN+rVV10 is typically 20 to 30% too narrow, by our tests."], "caution": "The crystal's structure or ground state is in some doubt; see the notes after the results.", "values": {"largest_r_pm_per_V": 1.71, "largest_n3r_pm_per_V": 17.0, "largest_n3r_over_the_permittivity_along_the_field_pm_per_V": 2.42, "of_the_largest_r": {"light_polarised": "at θ = 51° from z and φ = 45° from x", "field": "at θ = 64° from z and φ = 45° from x", "electrons_part_pm_per_V": 1.73, "ions_part_pm_per_V": -0.02, "clamped_permittivity_along_the_field": 7.04, "vibrations_that_give_most": [{"frequency_cm-1": 64, "part_pm_per_V": 0.57, "kinetic_energy": "91% on Se"}, {"frequency_cm-1": 259, "part_pm_per_V": -0.17, "kinetic_energy": "83% on Mg and 17% on Se"}, {"frequency_cm-1": 137, "part_pm_per_V": -0.17, "kinetic_energy": "73% on Se and 18% on Mg"}]}, "r_pm_per_V": {"r41": -1.57, "r63": -1.27}, "electrons_parts_pm_per_V": {"r41": -1.51, "r63": -1.52}, "ions_parts_pm_per_V": {"r41": -0.05, "r63": 0.25}, "refractive_indices_for_light_polarised": {"across c": 2.149, "along c": 2.152}}, "structure": {"cell": {"a": 6.131, "c": 9.887}, "sites": [["Mg", "4d", 0, 0.5, 0.25], ["Si", "2a", 0, 0, 0], ["Se", "8i", 0.2298, 0.2298, 0.1111]], "relaxed_in": "r²SCAN+rVV10", "starting_structure": "a calculated one from the Alexandria database"}, "ground_state": {"method": "r²SCAN+rVV10", "program": "dft", "energy_above_hull_meV_per_atom": 53, "magnetic_order": "none"}, "notes_on_the_results": {"notes": ["The electrons' response keeps r²SCAN's own gap, which is about 3.5 eV on its k-mesh, though a mesh can miss the band edges. The cell is clamped, as above its acoustic resonances, so the part that a piezoelectric strain adds is left out.", "The product n³r is largest for about the same light and field as r.", "The ratio of n³r to the clamped permittivity along the field is largest for about the same light and field as r.", "The remaining notes are on the crystal's structure and ground state.", "The crystal lies 53 meV per atom above another structure of this formula, one from the Materials Project in space group Pnma."]}, "run_times": {"this_property": ["r²SCAN DFPT Raman tensors and χ⁽²⁾ with their ground state (7 atoms, 3×3×3 k-mesh, further k-points of its own for the field's response): 32 s on 16 vCPUs (Intel Xeon).", "r²SCAN+rVV10 finite-difference Γ-point phonons with their ground state (7 atoms, 75 k-points): 21 s on 16 vCPUs (AMD EPYC).", "r²SCAN DFPT permittivity and Born charges with their ground state (7 atoms, 75 k-points, further k-points of its own for the field's response): 20 s on 4 vCPUs (Intel Xeon).", "Together these used 15 vCPU-minutes."]}}